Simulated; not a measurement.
{"formula": "BaMg2Al2", "space_group": "I4/mmm", "property": "Bader charges", "method": {"name": "r²SCAN, with Bader's analysis of the density", "program": "our DFT code", "known_error": "In our tests on over 100 crystals, our DFT code's and VASP's mean charges of an element differed by 0.01 e in the median, and by about 0.3 e at most, in perchlorates, where our DFT code's match a calculation with all the electrons."}, "notes": ["A Bader charge is not an oxidation state: in a salt it's usually smaller, and in an alloy it also counts how the atoms share the space.", "Our own script averages the atoms' charges, and gives any maximum of the density on a bond between two like atoms of a non-metal or metalloid to those atoms.", "Electrons between the atoms, as in an electride, count as an atom's unless the density has a maximum there."], "values": {"mean_charges_e": {"Ba": 1.17, "Mg": 1.27, "Al": -1.85}, "mean_basin_volumes_Å3": {"Ba": 29.6, "Mg": 10.5, "Al": 43.6}}, "structure": {"cell": {"a": 4.804, "c": 11.936}, "sites": [["Ba", "2a", 0, 0, 0], ["Mg", "4d", 0, 0.5, 0.25], ["Al", "4e", 0, 0, 0.3894]], "relaxed_in": "r²SCAN", "starting_structure": "a calculated one from the Open Quantum Materials Database"}, "ground_state": {"method": "r²SCAN", "program": "our DFT code", "energy_above_hull_meV_per_atom": 26, "magnetic_order": "none"}, "run_times": {"this_property": ["Our DFT code, r²SCAN single point with Bader charges (5 atoms, 600 k-points): 11 s on 4 vCPUs (AMD EPYC)."]}}